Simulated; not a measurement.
{"formula": "Ba2ScTaO6", "space_group": "Fm-3m", "property": "Seebeck coefficient against doping and temperature", "of": {"carriers": "electrons"}, "method": {"name": "Boltzmann equation at a constant relaxation time, on r²SCAN's bands with spin–orbit coupling", "program": "The DFT code and BoltzTraP2 26.3.1", "known_error": "In our only tests with gaps over 1 eV in r²SCAN, on three oxides and TiCoSb, whose gaps reach 2.2 eV, it fell short of all 14 measured coefficients, typically by a third."}, "notes": ["BoltzTraP2 interpolated the bands from 77 k-points that symmetry leaves distinct, and misses further points near the edges by about 1 meV.", "Each mass is that of one parabolic band with as many electrons and the same conductivity or Seebeck coefficient.", "While one sign of carrier conducts, the coefficient depends on how the relaxation time changes with energy, and not on its length. The second set of values has scattering in proportion to the density of states, which in doped crystals missed measurements by more, nearly always falling short, and sometimes had the wrong sign.", "Doping only moves the Fermi level in the static crystal's bands, which is crude at 10²¹ per cm³. Phonon drag and polarons are left out, and whether the crystal can be so doped or so heated isn't calculated.", "The remaining notes are on the crystal's structure and ground state.", "In a wide-gap oxide of Ti, V, Nb, Ta, Mo or W, the gap in r²SCAN is typically 0 to 15% below the measured edge of absorption, by our tests."], "values": {"net_doping_per_cm3": [1e+18, 1e+19, 1e+20, 1e+21], "seebeck_coefficient_microvolt_per_K": {"300 K": [-538, -343, -170, -69], "600 K": [-660, -462, -273, -122], "900 K": [-728, -530, -335, -160]}, "seebeck_coefficient_with_scattering_by_density_of_states_microvolt_per_K": {"300 K": [-463, -269, -105, -29], "600 K": [-573, -376, -191, -71], "900 K": [-644, -447, -256, -110]}, "conductivity_over_relaxation_time_1e18_per_ohm_m_s": {"300 K": [0.039, 0.39, 3.8, 36], "600 K": [0.038, 0.38, 3.7, 36], "900 K": [0.037, 0.37, 3.6, 35]}, "fermi_level_above_the_conduction_band_bottom_eV": {"300 K": [-0.09, -0.03, 0.05, 0.21], "600 K": [-0.25, -0.13, 0.0, 0.19], "900 K": [-0.43, -0.25, -0.07, 0.16]}, "conductivity_mass_in_electron_masses": {"300 K": [0.72, 0.72, 0.74, 0.77], "600 K": [0.75, 0.75, 0.76, 0.78], "900 K": [0.77, 0.77, 0.77, 0.79]}, "seebeck_mass_in_electron_masses": {"300 K": [1.4, 1.4, 1.6, 2.3], "600 K": [1.8, 1.8, 1.9, 2.3], "900 K": [2.0, 2.0, 2.1, 2.2]}, "highest_power_factor_over_relaxation_time_1e10_W_per_m_K2_s": {"300 K": 17, "600 K": 53, "900 K": 91}, "doping_at_that_power_factor_per_cm3": {"300 K": 1e+21, "600 K": 1e+21, "900 K": 1e+21}, "seebeck_coefficient_at_that_power_factor_microvolt_per_K": {"300 K": -69, "600 K": -122, "900 K": -160}, "with_a_coefficient_of_at_least_100_microvolt_per_K": {"highest_power_factor_over_relaxation_time_1e10_W_per_m_K2_s": {"300 K": 14}, "doping_at_that_power_factor_per_cm3": {"300 K": 4e+20}, "seebeck_coefficient_at_that_power_factor_microvolt_per_K": {"300 K": -101}}, "gap_of_these_bands_eV": 3.56}, "structure": {"cell": {"a": 8.237}, "sites": [["Ba", "8c", 0.25, 0.25, 0.25], ["Sc", "4a", 0, 0, 0], ["Ta", "4b", 0.5, 0.5, 0.5], ["O", "24e", 0.2574, 0, 0]], "relaxed_in": "r²SCAN", "starting_structure": "a calculated one from the Materials Project"}, "ground_state": {"method": "r²SCAN", "program": "dft", "energy_above_hull_meV_per_atom": 0, "magnetic_order": "none"}, "notes_on_the_results": {"notes": ["The bands have a gap of 3.56 eV, against a gap of 3.63 eV without spin–orbit coupling.", "Within 0.3 eV of their bottom, the conduction bands have minima at Γ (one valley, shared by 2 bands) and at Γ (one valley, 0.21 eV higher).", "The highest power factor is sought among the dopings of 10¹⁷ to 10²¹ per cm³ that give the coefficient the carriers' own sign, and leave the Fermi level within 0.5 eV of the gap. At 300, 600 and 900 K it is still rising at one of those limits. At 300 K its coefficient is under 100 μV/K in size, so the carriers' own conduction of heat would leave a poor thermoelectric."]}, "run_times": {"this_property": ["r²SCAN+SOC single point with band energies, 2 runs (10 atoms, 4×4×4 k-mesh): 11 s (bands at 20 k-points) and 18 s (bands at 18 k-points) on 4 vCPUs (AMD EPYC).", "r²SCAN+SOC single point with band energies (10 atoms, 4×4×4 k-mesh, bands at 59 k-points): 12 s on 16 vCPUs (AMD EPYC).", "BoltzTraP2, band interpolation and Boltzmann transport (10 atoms, 12 bands, 77 irreducible k-points): 8 s on 4 vCPUs (AMD EPYC).", "BoltzTraP2, band interpolation and search for valleys (10 atoms, 12 bands, 77 irreducible k-points): 4 s on 4 vCPUs (AMD EPYC).", "Together these used 5.9 vCPU-minutes."]}}